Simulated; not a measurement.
{"formula": "Rh4Ir3Zn", "space_group": "C2/m", "property": "electric field gradients and quadrupole couplings", "method": {"name": "r²SCAN", "program": "dft", "known_error": "These runs use's own PAW data, which differ from the ground state's."}, "notes": ["The gradients are for atoms at rest. Vzz is the tensor's principal value of largest size. A coupling is the size of eQVzz/h, for the isotope's tabulated quadrupole moment Q (Stone, IAEA, INDC(NDS)-0833, 2021). A site's number counts its element's sites in the structure's order.", "Spin–orbit coupling is left out, which can move the gradients at and beside Ir. In our tests it moved some heavy elements' by next to nothing, and Bi's in Bi₂Se₃ by over half."], "caution": "Some of these results are doubtful; see the notes after them.", "values": {"sites": {"Rh1": {"Vzz_1e21_V_per_m2": 1.19, "asymmetry": 0.67}, "Rh2": {"Vzz_1e21_V_per_m2": 1.47, "asymmetry": 0.82}, "Ir1": {"Vzz_1e21_V_per_m2": -3.49, "asymmetry": 0.07, "Vzz_axis": "along c", "isotope": "191Ir", "quadrupole_coupling_size_MHz": 68.8, "highest_NQR_line_MHz": 34.4}, "Ir2": {"Vzz_1e21_V_per_m2": -5.12, "asymmetry": 0.11, "Vzz_axis": "at 41° to its shortest bond (to Rh)", "isotope": "191Ir", "quadrupole_coupling_size_MHz": 101, "highest_NQR_line_MHz": 50.6}, "Zn": {"Vzz_1e21_V_per_m2": -0.87, "asymmetry": 0.49, "isotope": "67Zn", "quadrupole_coupling_size_MHz": 2.58, "highest_NQR_line_MHz": 0.741}}}, "structure": {"cell": {"a": 8.501, "b": 3.816, "c": 7.671, "beta": 117.1}, "sites": [["Rh", "4i", 0.2438, 0, 0.869], ["Rh", "4i", 0.2537, 0, 0.3785], ["Ir", "2a", 0, 0, 0], ["Ir", "4i", 0.4976, 0, 0.7569], ["Zn", "2c", 0, 0, 0.5]], "relaxed_in": "r²SCAN", "starting_structure": "a calculated one from the Alexandria database"}, "ground_state": {"method": "r²SCAN", "program": "dft", "energy_above_hull_meV_per_atom": 26, "magnetic_order": "none"}, "notes_on_the_results": {"notes": ["By Löwdin's projections in the DFT code, Ir1's d orbitals hold 7.84 electrons, and dxy + dx²−y² − (dxz + dyz)/2 − dz² is +0.04, with z along the axis of Vzz; Ir2's d orbitals hold 7.89 electrons, and dxy + dx²−y² − (dxz + dyz)/2 − dz² is 0.00, with z along the axis of Vzz. These counts move charge from anions to cations, so they compare only between sites with like neighbours, and to about 0.03 electron. A positive imbalance makes Vzz more positive, but uneven p orbitals, which aren't counted, often outweigh it.", "The gradient at Ir1 and Ir2 is less sure than the known error says.", "At Rh1, Rh2 and Zn, a coarser mesh of k-points may change the gradient by up to a quarter, or by 0.04 × 10²¹ V/m² where it is small.", "Where the asymmetry is near 1, Vzz's sign and axis say little."]}, "run_times": {"this_property": ["r²SCAN single point with electric field gradients (8 atoms, 3,888 k-points): 81 s on 16 vCPUs (Intel Xeon).", "r²SCAN single point with electric field gradients on a coarser k-mesh as a check (8 atoms, 1,920 k-points): 3.0 min on 4 vCPUs (Intel Xeon).", "r²SCAN single point (8 atoms, 882 k-points): 22 s on 16 vCPUs (AMD EPYC).", "Together these used 40 vCPU-minutes."]}}